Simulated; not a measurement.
{"formula": "BaCa2P2", "space_group": "P-3m1", "property": "band gap", "method": {"name": "HSE06, without phonons or spin–orbit coupling, but for the values that name the coupling", "program": "dft", "known_error": "In our tests on 150 semiconductors to which it gave 1 to 4 eV, HSE06 missed the measured gap by 0.3 eV on average, and was up to about 1 eV too narrow in ionic ones."}, "structure": {"cell": {"a": 4.752, "c": 7.807}, "sites": [["Ba", "1a", 0, 0, 0], ["Ca", "2d", "1/3", "2/3", 0.3622], ["P", "2d", "1/3", "2/3", 0.7418]], "relaxed_in": "r²SCAN+rVV10", "starting_structure": "a calculated one, made by putting other elements into a structure from the Materials Project or the Crystallography Open Database and relaxing it with the learned potential PET-OMat"}, "values": {"band_gap_eV": 2.16, "gap_type": "indirect", "valence_top_at": "Γ", "conduction_bottom_at": "M", "least_direct_gap_eV": 2.25, "least_direct_gap_at": "M", "band_gap_with_spin_orbit_eV": 2.16}, "ground_state": {"method": "r²SCAN+rVV10", "program": "dft", "energy_above_hull_meV_per_atom": 0, "band_gap_eV": 1.76, "magnetic_order": "none"}, "notes_on_the_results": {"notes": ["Spin–orbit coupling doesn't change the gap in r²SCAN on this structure, and so is taken not to change HSE06's."]}, "run_times": {"this_property": ["HSE06 single point with band energies (5 atoms, 75 k-points, bands at 6 k-points): 9 s on 16 vCPUs (AMD EPYC).", "r²SCAN single point, 2 runs (5 atoms): 7 s (75 k-points) and 10 s (288 k-points) on 4 vCPUs (AMD EPYC).", "r²SCAN single point with band energies, 2 runs (5 atoms, 75 k-points): 8 s (bands at 41 k-points) and 9 s (bands at 68 k-points) on 4 vCPUs (AMD EPYC).", "r²SCAN+SOC single point with band energies (5 atoms, 75 k-points, with a search for the band edges over many further k-points): 6 s on 16 vCPUs (AMD EPYC).", "Together these used 6.3 vCPU-minutes.", "Of these, the runs added for a study of the band edges with spin–orbit coupling (methods run: r²SCAN, r²SCAN+SOC) used 3.9 vCPU-minutes.", "A calculation may also rest on runs that weren't added for it."]}}